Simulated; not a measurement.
{"formula": "MnHfO4", "space_group": "P2/c", "property": "electric field gradients and quadrupole couplings", "method": {"name": "r²SCAN+U (U = 1.7 eV on Mn)", "program": "dft", "known_error": "In our tests on 74 crystals, none a known magnet or with a U, 83 quadrupole couplings lay typically 10% from the measured ones, but small ones can be far off, and in four salts with nearly degenerate d orbitals Fe's Mössbauer splittings were mostly 1.6 to 3 times too large."}, "notes": ["The gradients are for atoms at rest. Vzz is the tensor's principal value of largest size. A coupling is the size of eQVzz/h, for the isotope's tabulated quadrupole moment Q (Stone, IAEA, INDC(NDS)-0833, 2021). A site's number counts its element's sites in the structure's order.", "Spin–orbit coupling is left out, which can move the gradients at and beside Hf. In our tests it moved some heavy elements' by next to nothing, and Bi's in Bi₂Se₃ by over half.", "The gradients are those of the magnetic state, whose order, uneven filling of the orbitals or slight distortion can give a site a gradient or an asymmetry that the structure's symmetry forbids. Where it makes a site's atoms differ, the largest is given. An NQR line leaves out the hyperfine field of that order, which would split it.", "The remaining notes are on the crystal's structure and ground state.", "In our tests on oxides, the gap in r²SCAN with a U missed measured ones by 0.5 eV on average, and was about as often too wide as too narrow.", "r²SCAN+U can choose the wrong magnetic order, or give one to a crystal that really has none."], "caution": "Some of these results are doubtful; see the notes after them.", "values": {"sites": {"Mn": {"Vzz_1e21_V_per_m2": 2.22, "asymmetry": 0.07, "Vzz_axis": "at 88° to its shortest bond (to O)", "isotope": "55Mn", "quadrupole_coupling_size_MHz": 17.7, "highest_NQR_line_MHz": 5.31}, "Hf": {"Vzz_1e21_V_per_m2": -27.6, "asymmetry": 0.67, "isotope": "177Hf", "quadrupole_coupling_size_MHz": 2246, "highest_NQR_line_MHz": 458}, "O1": {"Vzz_1e21_V_per_m2": -4.39, "asymmetry": 0.91, "isotope": "17O", "quadrupole_coupling_size_MHz": 2.72, "highest_NQR_line_MHz": 0.728}, "O2": {"Vzz_1e21_V_per_m2": 7.55, "asymmetry": 0.52, "isotope": "17O", "quadrupole_coupling_size_MHz": 4.68, "highest_NQR_line_MHz": 1.34}}}, "structure": {"cell": {"a": 4.744, "b": 5.22, "c": 5.016, "beta": 97.87}, "sites": [["Mn", "2e", 0, 0.1629, 0.25], ["Hf", "2f", 0.5, 0.7132, 0.25], ["O", "4g", 0.23, 0.0826, 0.9757], ["O", "4g", 0.259, 0.4033, 0.4015]], "relaxed_in": "r²SCAN+U (U = 1.7 eV on Mn)", "starting_structure": "a calculated one from the Alexandria database"}, "ground_state": {"method": "r²SCAN+U", "program": "dft", "energy_above_hull_meV_per_atom": 50, "magnetic_order": "antiferromagnetic"}, "notes_on_the_results": {"notes": ["By Löwdin's projections, Mn's d orbitals hold 4.96 electrons, and dxy + dx²−y² − (dxz + dyz)/2 − dz² is +0.02, with z along the axis of Vzz. These counts move charge from anions to cations, so they compare only between sites with like neighbours, and to about 0.03 electron. A positive imbalance makes Vzz more positive, but uneven p orbitals, which aren't counted, often outweigh it.", "Where the asymmetry is near 1, Vzz's sign and axis say little."]}, "run_times": {"this_property": ["r²SCAN+U single point with electric field gradients (24 atoms, 168 k-points, spin-polarised): 34 s on 16 vCPUs (AMD EPYC).", "r²SCAN+U single point (24 atoms, 168 k-points, spin-polarised): 40 s on 16 vCPUs (AMD EPYC).", "Together these used 20 vCPU-minutes."]}}